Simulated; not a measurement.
{"material": "In₀.₁₂₅Al₀.₈₇₅N/Al₀.₅Ga₀.₅N on GaN(0001)", "family": "junctions of wurtzite nitrides and oxides", "design": {"substrate": "GaN", "face": "0001", "first": "In0.125Al0.875N", "second": "Al0.5Ga0.5N"}, "junction": "In₀.₁₂₅Al₀.₈₇₅N/Al₀.₅Ga₀.₅N on GaN(0001)", "substrate": "GaN", "face": "0001", "method": "VASP. Each layer is strained to the substrate's lattice and relaxed in r²SCAN+rVV10. Its band edges are HSE06's, plus the shift that spin–orbit coupling gives the valence edge in r²SCAN. A superlattice of the two, relaxed in r²SCAN, lines them up. An alloy's conduction edge is the centre of its lowest unfolded valley.", "check_against_measurements": {"summary": "Against ten measured wurtzite junctions, all with GaN or ZnO as one side, changes in the barrier for holes were worse than predicting none. That comes from ScAlN on GaN, which missed a second-hand value (Jin et al., 2020, as quoted by Lonergan et al., 2026) by 0.79 eV. Our DFT code gives the same barrier within 0.01, and the cause is unchecked. Scandium was left out of these rules after that was seen. The other nine missed by 0.07 on average, where their measured barriers average only 0.11 and none is over 0.25, so they miss the bar too. Of four barriers for electrons, two came out at about half the measured value, and one at over twice it. Larger barriers are unchecked, and the gaps weren't scored.", "properties": {"barrier for electrons": {"bar": "missed, with only four measured junctions against the six needed, which were 0.18 eV off on barriers that average 0.33", "least_change_taken_as_resolved": "0.35 eV"}, "barrier for holes": {"bar": "missed, with an error in a change of 0.25 eV, or 0.09 without one junction with scandium, where predicting no change has 0.17 and the bar is half of that", "least_change_taken_as_resolved": "0.35 eV"}}, "failed": {"barrier for holes, counting one junction with scandium, which was then left out of the family": "an error in a change of 0.25 eV, against a bar of 0.09 and 0.17 for predicting no change"}}, "limits": "The atoms are at rest and the interfaces abrupt. Each layer is taken as coherent and uniform, whether or not it could be grown so. This method's gaps are mostly too small, by up to about 0.3 eV in cubic III–V compounds, 0.5 in cubic II–VI ones and 0.9 in ZnO, so it can close a narrow gap that is really open. On this polar face the layers' polarisation gives them fields. The barriers are the steps at the interfaces, without those. An alloy's small cell can split its top valence bands without any strain, which lifts its valence edge. The small cell also mixes the valleys, so the conduction edge can lie 0.3 eV above the cell's lowest level, and is then uncertain by about 0.1. The line-up is the mean over two cuts of the alloy's cell, of which the first is shown.", "definition": "A barrier is the step in energy that a carrier meets in passing from the first layer into the second, as the mean of the superlattice's two interfaces. For electrons it is the second layer's conduction edge less the first's, and for holes the first layer's valence edge less the second's.", "barriers_eV": {"HSE06": {"electrons": -0.056, "holes": -0.162}, "HSE06 with spin–orbit coupling": {"electrons": -0.056, "holes": -0.161}}, "alignment_as_calculated": "of type I, with both carriers in the second layer, though its smaller barrier is near enough to zero for the method's error to change the type", "fields_along_0001_in_the_superlattices_layers_MV_per_cm": [1.3, -1.1], "first_layer": {"material": "In0.125Al0.875N", "cell": "one special quasirandom structure of 32 atoms", "unstrained_a_by_Vegards_law_A": 3.157, "mean_strain_in_plane_percent": 0.79, "strain_along_growth_axis_percent": -0.35, "mean_tensile_stress_in_plane_GPa": 3.5, "mean_bond_lengths_A": {"Al–N": 1.909, "In–N": 2.1}, "band_gap_eV": {"HSE06": 4.338, "HSE06 with spin–orbit coupling": 4.338}, "HSE06_valleys_above_conduction_edge_eV": {"Γ": [0.0], "U": [1.48, 1.49, 1.48], "K": [1.84], "M": [2.26, 2.24, 2.26]}, "r2SCAN_splitting_of_top_two_valence_bands_by_strain_and_the_cells_low_symmetry_eV": 0.122, "structure_before_relaxing": {"cell_A": [[6.364, 0.0, 0.0], [-3.182, 5.511, 0.0], [0.0, 0.0, 10.078]], "symbols": ["In", "N", "Al", "N", "Al", "N", "Al", "N", "Al", "N", "In", "N", "Al", "N", "Al", "N", "Al", "N", "Al", "N", "Al", "N", "Al", "N", "Al", "N", "Al", "N", "Al", "N", "Al", "N"], "positions_A": [[0.0, 1.837, 1.26], [0.0, 1.837, 3.149], [1.591, 0.919, 3.779], [1.591, 0.919, 0.63], [0.0, 1.837, 6.299], [0.0, 1.837, 8.189], [1.591, 0.919, 8.818], [1.591, 0.919, 5.669], [-1.591, 4.593, 1.26], [-1.591, 4.593, 3.149], [0.0, 3.674, 3.779], [0.0, 3.674, 0.63], [-1.591, 4.593, 6.299], [-1.591, 4.593, 8.189], [0.0, 3.674, 8.818], [0.0, 3.674, 5.669], [3.182, 1.837, 1.26], [3.182, 1.837, 3.149], [4.773, 0.919, 3.779], [4.773, 0.919, 0.63], [3.182, 1.837, 6.299], [3.182, 1.837, 8.189], [4.773, 0.919, 8.818], [4.773, 0.919, 5.669], [1.591, 4.593, 1.26], [1.591, 4.593, 3.149], [3.182, 3.674, 3.779], [3.182, 3.674, 0.63], [1.591, 4.593, 6.299], [1.591, 4.593, 8.189], [3.182, 3.674, 8.818], [3.182, 3.674, 5.669]]}, "structure_after_relaxing": {"cell_A": [[6.364, 0.0, 0.0], [-3.182, 5.511, 0.0], [0.0, 0.0, 10.091]], "symbols": ["In", "N", "Al", "N", "Al", "N", "Al", "N", "Al", "N", "In", "N", "Al", "N", "Al", "N", "Al", "N", "Al", "N", "Al", "N", "Al", "N", "Al", "N", "Al", "N", "Al", "N", "Al", "N"], "positions_A": [[-0.0, 1.823, 1.212], [-0.0, 1.698, 3.331], [1.598, 0.904, 3.81], [1.73, 0.857, 0.556], [-0.0, 1.807, 6.335], [-0.0, 1.82, 8.252], [1.617, 0.911, 8.773], [1.601, 0.899, 5.729], [-1.598, 4.612, 1.183], [-1.717, 4.679, 3.086], [0.0, 3.72, 3.814], [0.0, 3.822, 0.577], [-1.614, 4.589, 6.344], [-1.616, 4.591, 8.229], [0.0, 3.694, 8.759], [-0.0, 3.671, 5.941], [3.182, 1.826, 1.23], [3.182, 1.835, 3.18], [4.766, 0.904, 3.81], [4.634, 0.857, 0.556], [3.182, 1.84, 6.282], [3.182, 1.85, 8.177], [4.747, 0.911, 8.773], [4.763, 0.899, 5.729], [1.598, 4.612, 1.183], [1.717, 4.679, 3.086], [3.182, 3.693, 3.738], [3.182, 3.661, 0.63], [1.614, 4.589, 6.344], [1.616, 4.591, 8.229], [3.182, 3.663, 8.812], [3.182, 3.676, 5.674]]}}, "second_layer": {"material": "Al0.5Ga0.5N", "cell": "one special quasirandom structure of 32 atoms", "unstrained_a_by_Vegards_law_A": 3.142, "mean_strain_in_plane_percent": 1.27, "strain_along_growth_axis_percent": -0.5, "mean_tensile_stress_in_plane_GPa": 6.0, "mean_bond_lengths_A": {"Al–N": 1.906, "Ga–N": 1.957}, "band_gap_eV": {"HSE06": 4.12, "HSE06 with spin–orbit coupling": 4.121}, "HSE06_valleys_above_conduction_edge_eV": {"Γ": [0.0], "U": [1.61, 1.62, 1.62], "K": [2.23], "M": [2.25, 2.27, 2.3]}, "r2SCAN_splitting_of_top_two_valence_bands_by_strain_and_the_cells_low_symmetry_eV": 0.084, "structure_before_relaxing": {"cell_A": [[6.364, 0.0, 0.0], [-3.182, 5.511, 0.0], [0.0, 0.0, 10.075]], "symbols": ["Al", "N", "Al", "N", "Ga", "N", "Ga", "N", "Al", "N", "Al", "N", "Ga", "N", "Ga", "N", "Al", "N", "Ga", "N", "Al", "N", "Ga", "N", "Ga", "N", "Al", "N", "Ga", "N", "Al", "N"], "positions_A": [[0.0, 1.837, 1.259], [0.0, 1.837, 3.149], [1.591, 0.919, 3.778], [1.591, 0.919, 0.63], [0.0, 1.837, 6.297], [0.0, 1.837, 8.186], [1.591, 0.919, 8.816], [1.591, 0.919, 5.667], [-1.591, 4.593, 1.259], [-1.591, 4.593, 3.149], [0.0, 3.674, 3.778], [0.0, 3.674, 0.63], [-1.591, 4.593, 6.297], [-1.591, 4.593, 8.186], [0.0, 3.674, 8.816], [0.0, 3.674, 5.667], [3.182, 1.837, 1.259], [3.182, 1.837, 3.149], [4.773, 0.919, 3.778], [4.773, 0.919, 0.63], [3.182, 1.837, 6.297], [3.182, 1.837, 8.186], [4.773, 0.919, 8.816], [4.773, 0.919, 5.667], [1.591, 4.593, 1.259], [1.591, 4.593, 3.149], [3.182, 3.674, 3.778], [3.182, 3.674, 0.63], [1.591, 4.593, 6.297], [1.591, 4.593, 8.186], [3.182, 3.674, 8.816], [3.182, 3.674, 5.667]]}, "structure_after_relaxing": {"cell_A": [[6.364, 0.0, 0.0], [-3.182, 5.511, 0.0], [0.0, 0.0, 10.101]], "symbols": ["Al", "N", "Al", "N", "Ga", "N", "Ga", "N", "Al", "N", "Al", "N", "Ga", "N", "Ga", "N", "Al", "N", "Ga", "N", "Al", "N", "Ga", "N", "Ga", "N", "Al", "N", "Ga", "N", "Al", "N"], "positions_A": [[0.003, 1.836, 1.266], [0.034, 1.854, 3.161], [1.595, 0.919, 3.743], [1.593, 0.917, 0.713], [0.009, 1.838, 6.275], [0.005, 1.837, 8.224], [1.597, 0.92, 8.846], [1.63, 0.937, 5.647], [-1.597, 4.591, 1.264], [-1.597, 4.592, 3.171], [-0.006, 3.673, 3.743], [-0.037, 3.654, 0.701], [-1.593, 4.594, 6.276], [-1.627, 4.577, 8.237], [-0.005, 3.676, 8.846], [-0.002, 3.676, 5.636], [3.18, 1.844, 1.257], [3.146, 1.862, 3.148], [4.768, 0.926, 3.761], [4.771, 0.96, 0.695], [3.174, 1.842, 6.285], [3.175, 1.879, 8.19], [4.765, 0.925, 8.831], [4.736, 0.938, 5.715], [1.6, 4.587, 1.256], [1.596, 4.553, 3.208], [3.188, 3.669, 3.759], [3.223, 3.651, 0.635], [1.595, 4.584, 6.285], [1.625, 4.571, 8.251], [3.185, 3.668, 8.833], [3.185, 3.631, 5.653]]}}, "superlattice_before_relaxing": {"cell_A": [[6.364, 0.0, 0.0], [-3.182, 5.511, 0.0], [0.0, 0.0, 30.288]], "symbols": ["In", "N", "Al", "N", "Al", "N", "Al", "N", "Al", "N", "In", "N", "Al", "N", "Al", "N", "Al", "N", "Al", "N", "Al", "N", "Al", "N", "Al", "N", "Al", "N", "Al", "N", "Al", "N", "In", "N", "Al", "N", "Al", "N", "In", "N", "Al", "N", "Al", "N", "Al", "N", "Al", "N", "Al", "N", "Al", "N", "Ga", "N", "Ga", "N", "Al", "N", "Al", "N", "Ga", "N", "Ga", "N", "Al", "N", "Ga", "N", "Al", "N", "Ga", "N", "Ga", "N", "Al", "N", "Ga", "N", "Al", "N", "Al", "N", "Al", "N", "Al", "N", "Al", "N", "Al", "N", "Ga", "N", "Ga", "N", "Al", "N"], "positions_A": [[-0.0, 1.823, 1.212], [-0.0, 1.698, 3.331], [1.598, 0.904, 3.81], [1.73, 0.857, 0.556], [-0.0, 1.807, 6.335], [-0.0, 1.82, 8.252], [1.617, 0.911, 8.773], [1.601, 0.899, 5.729], [-1.598, 4.612, 1.183], [-1.717, 4.679, 3.086], [-0.0, 3.72, 3.814], [-0.0, 3.822, 0.577], [-1.614, 4.589, 6.344], [-1.616, 4.591, 8.229], [-0.0, 3.694, 8.759], [-0.0, 3.671, 5.941], [3.182, 1.826, 1.23], [3.182, 1.835, 3.18], [4.766, 0.904, 3.81], [4.634, 0.857, 0.556], [3.182, 1.84, 6.282], [3.182, 1.85, 8.177], [4.747, 0.911, 8.773], [4.763, 0.899, 5.729], [1.598, 4.612, 1.183], [1.717, 4.679, 3.086], [3.182, 3.693, 3.738], [3.182, 3.661, 0.63], [1.614, 4.589, 6.344], [1.616, 4.591, 8.229], [3.182, 3.663, 8.812], [3.182, 3.676, 5.674], [-0.0, 1.823, 11.303], [-0.0, 1.698, 13.422], [1.598, 0.904, 13.901], [1.73, 0.857, 10.647], [-1.598, 4.612, 11.274], [-1.717, 4.679, 13.177], [-0.0, 3.72, 13.905], [-0.0, 3.822, 10.668], [3.182, 1.826, 11.321], [3.182, 1.835, 13.271], [4.766, 0.904, 13.901], [4.634, 0.857, 10.647], [1.598, 4.612, 11.274], [1.717, 4.679, 13.177], [3.182, 3.693, 13.83], [3.182, 3.661, 10.722], [0.003, 1.836, 16.402], [0.034, 1.854, 18.298], [1.595, 0.919, 18.88], [1.593, 0.917, 15.849], [0.009, 1.838, 21.412], [0.005, 1.837, 23.361], [1.597, 0.92, 23.982], [1.63, 0.937, 20.784], [-1.597, 4.591, 16.401], [-1.597, 4.592, 18.308], [-0.006, 3.673, 18.88], [-0.037, 3.654, 15.838], [-1.593, 4.594, 21.413], [-1.627, 4.577, 23.373], [-0.005, 3.676, 23.982], [-0.002, 3.676, 20.773], [3.18, 1.844, 16.394], [3.146, 1.862, 18.285], [4.768, 0.926, 18.898], [4.771, 0.96, 15.832], [3.174, 1.842, 21.422], [3.175, 1.879, 23.327], [4.765, 0.925, 23.968], [4.736, 0.938, 20.852], [1.6, 4.587, 16.393], [1.596, 4.553, 18.345], [3.188, 3.669, 18.896], [3.223, 3.651, 15.771], [1.595, 4.584, 21.422], [1.625, 4.571, 23.388], [3.185, 3.668, 23.97], [3.185, 3.631, 20.79], [0.003, 1.836, 26.503], [0.034, 1.854, 28.399], [1.595, 0.919, 28.981], [1.593, 0.917, 25.95], [-1.597, 4.591, 26.501], [-1.597, 4.592, 28.408], [-0.006, 3.673, 28.981], [-0.037, 3.654, 25.938], [3.18, 1.844, 26.495], [3.146, 1.862, 28.386], [4.768, 0.926, 28.999], [4.771, 0.96, 25.932], [1.6, 4.587, 26.494], [1.596, 4.553, 28.445], [3.188, 3.669, 28.996], [3.223, 3.651, 25.872]]}, "superlattice_after_relaxing": {"cell_A": [[6.364, 0.0, 0.0], [-3.182, 5.511, 0.0], [0.0, 0.0, 30.288]], "symbols": ["In", "N", "Al", "N", "Al", "N", "Al", "N", "Al", "N", "In", "N", "Al", "N", "Al", "N", "Al", "N", "Al", "N", "Al", "N", "Al", "N", "Al", "N", "Al", "N", "Al", "N", "Al", "N", "In", "N", "Al", "N", "Al", "N", "In", "N", "Al", "N", "Al", "N", "Al", "N", "Al", "N", "Al", "N", "Al", "N", "Ga", "N", "Ga", "N", "Al", "N", "Al", "N", "Ga", "N", "Ga", "N", "Al", "N", "Ga", "N", "Al", "N", "Ga", "N", "Ga", "N", "Al", "N", "Ga", "N", "Al", "N", "Al", "N", "Al", "N", "Al", "N", "Al", "N", "Al", "N", "Ga", "N", "Ga", "N", "Al", "N"], "positions_A": [[0.012, 1.83, 1.227], [0.001, 1.705, 3.341], [1.597, 0.909, 3.819], [1.732, 0.86, 0.544], [-0.0, 1.809, 6.335], [0.001, 1.821, 8.247], [1.618, 0.912, 8.767], [1.602, 0.901, 5.732], [-1.599, 4.621, 1.191], [-1.72, 4.687, 3.09], [-0.003, 3.727, 3.82], [-0.001, 3.83, 0.592], [-1.613, 4.591, 6.347], [-1.615, 4.591, 8.225], [0.002, 3.695, 8.756], [0.001, 3.674, 5.942], [3.176, 1.837, 1.237], [3.178, 1.841, 3.185], [4.765, 0.908, 3.812], [4.638, 0.864, 0.612], [3.183, 1.842, 6.284], [3.184, 1.852, 8.174], [4.749, 0.912, 8.77], [4.763, 0.901, 5.727], [1.602, 4.613, 1.198], [1.718, 4.68, 3.095], [3.182, 3.698, 3.748], [3.186, 3.671, 0.626], [1.615, 4.592, 6.345], [1.618, 4.592, 8.224], [3.183, 3.665, 8.808], [3.184, 3.679, 5.677], [0.003, 1.822, 11.291], [0.004, 1.696, 13.405], [1.601, 0.9, 13.884], [1.732, 0.857, 10.635], [-1.596, 4.613, 11.262], [-1.716, 4.678, 13.158], [-0.002, 3.717, 13.889], [0.003, 3.822, 10.659], [3.183, 1.825, 11.308], [3.182, 1.833, 13.251], [4.766, 0.906, 13.881], [4.636, 0.856, 10.639], [1.6, 4.612, 11.27], [1.719, 4.676, 13.17], [3.188, 3.689, 13.813], [3.183, 3.661, 10.712], [0.003, 1.801, 16.403], [0.031, 1.827, 18.304], [1.592, 0.914, 18.893], [1.603, 0.894, 15.805], [0.007, 1.835, 21.41], [0.004, 1.837, 23.361], [1.594, 0.918, 23.981], [1.631, 0.935, 20.793], [-1.611, 4.592, 16.44], [-1.615, 4.592, 18.336], [-0.01, 3.66, 18.861], [-0.038, 3.651, 16.007], [-1.592, 4.589, 21.41], [-1.626, 4.576, 23.372], [-0.007, 3.674, 23.98], [-0.005, 3.668, 20.764], [3.178, 1.833, 16.373], [3.141, 1.857, 18.276], [4.762, 0.922, 18.909], [4.761, 0.938, 15.792], [3.172, 1.837, 21.432], [3.174, 1.876, 23.334], [4.766, 0.924, 23.966], [4.731, 0.936, 20.861], [1.617, 4.587, 16.432], [1.604, 4.552, 18.373], [3.184, 3.659, 18.915], [3.225, 3.651, 15.745], [1.588, 4.578, 21.419], [1.622, 4.57, 23.388], [3.185, 3.668, 23.96], [3.182, 3.622, 20.804], [0.003, 1.843, 26.512], [0.035, 1.868, 28.421], [1.616, 0.918, 28.953], [1.589, 0.92, 25.952], [-1.601, 4.59, 26.49], [-1.601, 4.593, 28.393], [-0.006, 3.704, 28.983], [-0.038, 3.656, 25.937], [3.179, 1.853, 26.476], [3.145, 1.881, 28.36], [4.746, 0.926, 28.969], [4.775, 0.964, 25.934], [1.603, 4.587, 26.481], [1.601, 4.553, 28.431], [3.188, 3.673, 28.997], [3.222, 3.656, 25.857]]}, "run_times": ["r²SCAN+rVV10 relaxation of a strained layer in VASP, 2 runs (32 atoms): 1,066 to 1,568 s each on 16 vCPUs (AMD EPYC, Intel Xeon).", "r²SCAN and HSE06 levels of a strained layer in VASP, 2 runs (32 atoms): 1,230 to 1,725 s each on 16 vCPUs (AMD EPYC, Intel Xeon).", "r²SCAN levels of a strained layer, without and with spin–orbit coupling, in VASP, 2 runs (32 atoms): 554 to 636 s each on 16 vCPUs (AMD EPYC, Intel Xeon).", "r²SCAN relaxation of the superlattice in VASP, 2 runs (96 atoms): 1,580 to 1,642 s each on 60 vCPUs (AMD EPYC)."]}